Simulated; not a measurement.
{"subject": "Diffusion of one Ag adatom on TiN(111), with a full layer of F in the places of the next N", "series": ["Adatoms on TiN(111), with a full layer of F in the places of the next N, in which the adatom changes"], "substrate": "The cell has Ti₄₈F₁₂N₃₆O₁₂ and one adatom, in 10.35 × 10.35 Å at 120°, and is 24.9 Å high. The slab was cut from the bulk crystal, with 7 atomic layers, of which 4 are Ti. The lowest 3 are held at the bulk's places. A held layer of O covers its back. Its lattice constants are r²SCAN+rVV10's. The full, ordered layer is an idealised ending. The clean slab was relaxed in each semilocal method, also from one random shake, which found nothing lower by over 0.02 eV.", "method": {"r²SCAN+rVV10": "Plane-wave PAW in the DFT code, with a cutoff of 570 eV (the middle of a smooth one), 3 × 3 k-points centred on Γ, Gaussian smearing of 0.15 eV extrapolated to zero, and a dipole correction. Spin is collinear, with a free moment. Each site and saddle is converged to 0.03 eV/Å on DFT's own forces, and each saddle's DFT curvature along its path is negative or nearly zero, unless a doubt says otherwise. Forces had an SCF tolerance of 1e-6 eV an atom, which is looser than the default. Each energy had the default, and the program's search for lower electronic states.", "rev-vdW-DF2": "Converged in the same way in the same cell, with a cutoff of 510 eV. r²SCAN+rVV10's points didn't give its barriers, so it had a search of its own, from those paths.", "RPBE": "Converged in the same way in the same cell, with a cutoff of 510 eV. r²SCAN+rVV10's points didn't give its barriers, so it had a search of its own, from those paths.", "search": "The learned potential PET-MAD-S v1.6.0 and then PET-OMAD-S v1.0.0, corrected to this case's 252 r²SCAN+rVV10 points, proposed the structures. From 6 unlike places it found 6 sites and traced 6 paths between sites. Exchange with the surface's atoms isn't covered. Every energy here is DFT's, but which sites a saddle joins, and the stability of each point in other directions, rest on that corrected potential. Two uncorrected potentials also relaxed starts on and between the surface's caps. DFT tried 4 proposals of theirs, which gave no site under the lowest until then.", "left_out": "The energies have no zero-point or thermal part, and no spin–orbit coupling. The cell is neutral, and the surface has no defects but those named."}, "known_errors": ["Against 87 measured barriers on flat faces, mostly of metals, r²SCAN+rVV10's median error is 26% (0.08 eV), more often too high than too low, which misses our mark of 20%. Between cases that share an adatom or a substrate and differ by over 0.1 eV, it has the right order in 169 of 186 pairs, with a mean error of 47% of the mean difference. The measurements have errors too, and those of different laboratories sometimes differ severalfold. Only 9 of them aren't on metals (Ge(001), Si(001), TiO2(110), graphene), and there the median error is 31% (0.09 eV), or 26% in PBEsol.", "Against 26 measured adsorption energies of metal atoms, nearly all on metals, r²SCAN+rVV10's median error is 26% (0.53 eV; always guessing the measured median gives 15%), and it binds too strongly in 21. That misses our mark of 10%.", "A harder search from other starts, begun on another potential, was made for 19 random cases of this sort (4 slower ones, on the less symmetric faces above all, had not ended, and may do worse). It changed 1 of 18 barriers by over 0.03 eV (+0.12 eV), and 3 more had a value in only one of the searches. Rearranged structures are only met by chance, and it met one over 0.1 eV below the usual search's lowest in 4 of those cases. In one its lowest site was 0.1 eV (3%) lower.", "Thicker or wider slabs of this sort weren't tried with an adatom."], "meanings": "An adsorption energy is from the clean slab and the free atom, and is negative where the atom binds. A barrier for hopping is the highest saddle on the lowest route that was found from the adatom's lowest site to a copy of it, less that site's energy. A structure counts as rearranged, and not as a site, if an atom of the slab has left its place, or if the adatom lies over 2 Å below where it would touch the slab from above (by covalent radii). The capping F isn't counted in that height, so a site may lie between the caps or under them. At a site no such F has come off the slab.", "doubts": ["Some of these results are doubtful; see the notes after them."], "energies_eV": {"barrier for hopping, in the easiest direction": {"r²SCAN+rVV10": 0.02}, "adsorption energy": {"r²SCAN+rVV10": -0.21, "rev-vdW-DF2": -0.148, "RPBE": -0.024}}, "not_found": ["rev-vdW-DF2 has no barrier for hopping in the easiest direction, as it didn't converge on the starting site.", "RPBE has no barrier for hopping in the easiest direction, as it didn't converge on the starting site."], "agreement_between_methods": ["The adsorption energy spans 0.186 eV among these 3 methods, or 146% of their mean size.", "They agree on the sign of each energy that more than one of them gives."], "rates_per_second": {"about": "At 25, 100, 250 and 400 °C, for crossing one copy of that saddle from the site that its barrier counts from, by transition-state theory with no tunnelling or recrossing. The prefactors haven't been checked against measurements, and an error of 0.1 eV in a barrier changes a rate 49-fold at 25 °C and 5.6-fold at 400 °C.", "hopping, in the easiest direction": {"prefactor": "6.2e12, 7.8e12, 1.1e13, 1.4e13 (assumed to be kT/h, so these rates may be tenfold off or more)", "note": "The barrier is under 3 kT from 25 °C in r²SCAN+rVV10. The motion is then no longer by separate hops, and the rate is only a scale.", "r²SCAN+rVV10": "2.9e12, 4.2e12, 7.0e12, 9.9e12"}}, "routes_in_r²SCAN+rVV10": {"barrier for hopping, in the easiest direction": "Routes of this height span the whole plane. On the corrected potential one of them has 5 moves, of 0.8, 0.6, 0.4, 0.6 and 0.8 Å, and advances by (0.0, -3.0) Å."}, "sites_and_saddles_in_r²SCAN+rVV10": {"lowest site": {"nearest_neighbours_A": "1 F at 2.92, 1 F at 2.94, 1 F at 3.32, 1 Ti at 3.77", "height_over_the_clean_slab's_outermost_atom_A": 2.48, "most_displaced_atom_of_the_slab": "F, by 0.02 Å", "adatom's_Bader_charge_e": 0.08, "adatom's_Hirshfeld_moment_muB": 0.85, "cell's_moment_muB": 0.98, "change_in_the_work_function_eV": 0.18, "atoms_around_the_adatom_A": "Ag 0.00 0.00 0.00; F -0.38 1.50 -2.48; F -0.37 -1.51 -2.49; F 2.22 -0.01 -2.47; Ti 0.51 0.00 -3.73; F -2.95 0.00 -2.48"}, "saddle of the hop": {"energy_over_the_lowest_site_eV": 0.02, "nearest_neighbours_A": "1 F at 2.74, 1 F at 3.65, 1 F at 3.75, 1 F at 3.93", "height_over_the_clean_slab's_outermost_atom_A": 2.67, "most_displaced_atom_of_the_slab": "Ti, by 0.03 Å", "adatom's_Bader_charge_e": 0.06, "adatom's_Hirshfeld_moment_muB": 0.87, "cell's_moment_muB": 0.98, "change_in_the_work_function_eV": 0.18, "adatom's_rough_share_of_the_motion_along_the_path": 0.98, "atoms_around_the_adatom_A": "Ag 0.00 0.00 0.00; F 0.49 -0.12 -2.70; F -2.10 1.38 -2.65; F -2.10 -1.62 -2.65; F 0.48 2.86 -2.65; F 0.48 -3.10 -2.65; Ti -1.27 -0.12 -3.92"}}, "in_the_other_searches": {"rev-vdW-DF2": {"lowest site": {"nearest_neighbours_A": "2 F at 3.17, 1 F at 3.49, 1 F at 4.11", "size_of_the_adatom's_moment_muB": 0.83}}, "RPBE": {"lowest site": {"nearest_neighbours_A": "1 F at 4.21, 2 F at 4.34, 2 F at 5.11", "size_of_the_adatom's_moment_muB": 0.94}}}, "clean_surface": {"work_function_eV": {"r²SCAN+rVV10": 4.28, "rev-vdW-DF2": 4.67, "RPBE": 4.54}, "top_layer's_d_band_centre_from_the_Fermi_level_eV": {"r²SCAN+rVV10": {"Ti": 0.63}}}, "free_atom": {"moment_muB": {"r²SCAN+rVV10": 1.0, "rev-vdW-DF2": 1.0, "RPBE": 1.0}}, "notes_on_the_results": {"doubts": ["The search in r²SCAN+rVV10 and rev-vdW-DF2 ended with a site or path that DFT hadn't converged and that might change a barrier.", "In r²SCAN+rVV10 the routes are those of an earlier round of the search. The last round's corrected potential lost one of them, or put its site or top at a point that DFT hadn't converged, within 0.1 eV."]}, "run_times": ["r²SCAN+rVV10 relaxation of a clean slab (108 atoms): 615 s on 16 vCPUs (AMD EPYC).", "search for sites and paths on the learned potential PET-MAD-S v1.6.0 (109 atoms): 95 s on 8 vCPUs (Intel Xeon).", "r²SCAN+rVV10 single points that steer the search in the DFT code, 14 runs (109 atoms): 13 to 41 s each on one H100.", "search for sites and paths on the learned potential PET-OMAD-S v1.0.0, corrected to the DFT points so far, 37 runs (109 atoms): 281 to 1,991 s each on 8 vCPUs (AMD EPYC, Intel Xeon).", "r²SCAN+rVV10 points that settle a minimum, and its search for lower states, in the DFT code, 12 runs (109 atoms): 73 to 282 s each on one H100.", "r²SCAN+rVV10 points that settle a saddle, and its search for lower states, in the DFT code, 16 runs (109 atoms): 85 to 511 s each on one H100.", "search for sites between the caps, on the learned potential PET-MAD-S v1.6.0 (109 atoms): 56 s on 16 vCPUs (AMD EPYC).", "search for sites between the caps, on the learned potential PET-OMAD-S v1.0.0 (109 atoms): 57 s on 16 vCPUs (AMD EPYC).", "r²SCAN+rVV10 single point of a clean slab, with the search for lower states, in the DFT code (108 atoms): 613 s on 16 vCPUs (AMD EPYC).", "r²SCAN+rVV10 states of a free atom in the DFT code (1 atoms): 38 s on 8 vCPUs (AMD EPYC).", "r²SCAN+rVV10 single points for the adatom's vibrations in the DFT code, 2 runs (109 atoms): 58 to 63 s each on one H100.", "rev-vdW-DF2 relaxation of a clean slab, 2 runs (108 atoms): 41 to 285 s each on 16 vCPUs (AMD EPYC).", "rev-vdW-DF2 single point of a clean slab, with the search for lower states, in the DFT code (108 atoms): 246 s on 16 vCPUs (AMD EPYC).", "rev-vdW-DF2 states of a free atom in the DFT code (1 atoms): 23 s on 8 vCPUs (AMD EPYC).", "rev-vdW-DF2 points that settle a minimum, and its search for lower states, in the DFT code, 12 runs (109 atoms): 47 to 215 s each on one H100.", "rev-vdW-DF2 points that settle a saddle, and its search for lower states, in the DFT code, 14 runs (109 atoms): 59 to 151 s each on one H100.", "rev-vdW-DF2 single points that steer the search in the DFT code, 7 runs (109 atoms): 15 to 31 s each on one H100.", "RPBE relaxation of a clean slab, 2 runs (108 atoms): 29 to 284 s each on 16 vCPUs (AMD EPYC).", "RPBE single point of a clean slab, with the search for lower states, in the DFT code (108 atoms): 239 s on 16 vCPUs (AMD EPYC).", "RPBE states of a free atom in the DFT code (1 atoms): 11 s on 8 vCPUs (AMD EPYC).", "RPBE points that settle a minimum, and its search for lower states, in the DFT code, 15 runs (109 atoms): 57 to 203 s each on one H100.", "RPBE points that settle a saddle, and its search for lower states, in the DFT code, 20 runs (109 atoms): 41 to 350 s each on one H100.", "RPBE single points that steer the search in the DFT code, 10 runs (109 atoms): 14 to 32 s each on one H100.", "search for sites and paths on the learned potential PET-OMAD-S v1.0.0, corrected to the DFT points so far (109 atoms): 1,518 s on 16 vCPUs (AMD EPYC)."]}